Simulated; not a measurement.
{"formula": "HfS2", "space_group": "P6_3/mmc", "property": "point defect", "of": {"defect": "interstitial Li"}, "method": {"name": "r²SCAN+rVV10 supercell at one k-point, searched from several starting structures in PBEsol, corrected for its size, and set against HSE06's band edges", "program": "VASP 6.6.1, with our DFT code for the band edges and the permittivity, and pydefect 0.10.1 for the correction", "known_error": "This sort of defect wasn't checked systematically, but donors' levels deeper than 0.1 eV were 0.4 eV from measured ones on average, and anion vacancies' 0.6 eV; formation energies were 0.5 eV off for Schottky and Frenkel pairs, nearly all in halides, and a like calculation of neutral oxygen vacancies was 0.8 eV off."}, "notes": ["Charges from +1 to −1 were calculated, in a supercell of 54 atoms whose images lie 10.9 Å apart. There, at one mean-value k-point, away from Γ, VASP relaxed eight defect structures with PBEsol, and then, with r²SCAN+rVV10, the best at each charge that the defect held. A relaxation stops, often at its first step in the second functional, once it is predicted to gain under 4 meV more in the first or 8 meV in the second, and that gain is counted. One that runs out of steps may have up to 50 meV left. The size correction (after Kumagai and Oba) uses a static permittivity of 4 to 32 by axis.", "Only the nearest neighbours are listed, so longer bonds may be left out.", "The remaining notes are on the crystal's structure and ground state.", "The gap in r²SCAN+rVV10 is typically 20 to 30% too narrow, by our tests."], "caution": "The crystal's structure or ground state is in some doubt; see the notes after the results.", "values": {"host_band_gap_eV": 1.88, "stable_charges": [1, 0], "transition_levels": [{"charges": "+1/0", "above_valence_band_eV": 1.85, "below_conduction_band_eV": 0.03, "kind": "shallow donor"}], "formation_energy_with_fermi_level_at_valence_band_top_eV": {"+1": -1.65, "0": 0.2}, "formation_energy_with_fermi_level_in_mid_gap_eV": -0.71, "growth_for_these_energies": {"favours_the_defect": "most", "chemical_potentials_from_elements_at_0_K_eV": {"Li": -1.96}, "in_equilibrium_with": ["solid LiHf₄S₈ from Alexandria"]}}, "structure": {"cell": {"a": 3.63, "c": 12.9}, "sites": [["Hf", "2a", 0, 0, 0], ["S", "4f", "1/3", "2/3", 0.1114]], "relaxed_in": "r²SCAN+rVV10", "starting_structure": "a calculated one from the Alexandria database"}, "ground_state": {"method": "r²SCAN+rVV10", "program": "our DFT code", "energy_above_hull_meV_per_atom": 26, "magnetic_order": "none"}, "notes_on_the_results": {"notes": ["Aligned by the mean electrostatic potential, HSE06's valence-band top lies 0.31 eV below r²SCAN+rVV10's, and its conduction-band bottom 0.19 eV above r²SCAN+rVV10's, whose gap is 1.37 eV with the supercell's settings. These values leave out spin–orbit coupling, which narrows the ground state's gap by 0.03 eV. Unless it is said below, a deep level stays put while those edges move, so its depth changes by that edge's shift.", "The level (+1/0) is shallow: no deeper state of its electron was found by a search that began in PBEsol, and a hydrogen-like model with a calculated band mass of 0.52 free-electron masses binds it by roughly 0.026 eV.", "At a charge of +1, it has 6 S at 2.69 to 2.76 Å.", "From its element at 0 K, whatever else that would form, it costs 1.96 eV less.", "With the Fermi level less than 1.65 eV above the valence-band top its energy is below zero, so it would form until it had pushed the Fermi level back.", "The remaining notes are on the crystal's structure and ground state.", "The crystal lies 26 meV per atom above another structure of this formula, in space group P-3m1."]}, "run_times": {"this_property": ["Our DFT code, r²SCAN single point, 2 runs (6 atoms): 3 s (98 k-points) and 3 s (300 k-points) on 4 vCPUs (AMD EPYC).", "Our DFT code, r²SCAN single point with band energies, 3 runs (6 atoms): from 4 s (98 k-points, bands at 35 k-points) to 8 s (192 k-points, bands at 4 k-points) on 4 vCPUs (AMD EPYC), summing to 17 s.", "Our DFT code, HSE06 single point with band energies (6 atoms, 192 k-points, bands at 1 k-point): 39 s on 16 vCPUs (AMD EPYC).", "Our DFT code, r²SCAN DFPT Γ-point phonons, permittivity and Born charges with their ground state (6 atoms, 192 k-points, 576-point k-mesh for the density and further k-points of its own for the field's response): 39 s on 16 vCPUs (AMD EPYC).", "pydefect, finite-size charge corrections, 8 runs: 2 to 3 s each on 4 vCPUs, summing to 17 s.", "Its runs, timed or not, include those on the perfect crystal, and any on an element, but not those behind its hull of competing phases."]}}